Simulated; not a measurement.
{"formula": "KY(TeO3)2", "space_group": "Pnma", "property": "the gap in a hybrid whose share of exact exchange follows the crystal's screening", "method": {"name": "a dielectric-dependent hybrid, starting from the crystal as relaxed in r²SCAN", "program": "dft", "run_in": "DD-r²SCANH with spin–orbit coupling", "in_general": "DD-r²SCANH is r²SCAN with a share 1/ε∞ of exact exchange at every range. Elements beyond Ni bring spin–orbit coupling, except beside some lanthanides. Zero-point motion, narrowing wide gaps by up to 1 eV, is omitted. Allowing for both, over 39 solids (Riemelmoser et al., 2026, Nat. Commun. 17, 8323) its mean error was 0.1 eV for gaps under 4.5 eV and 0.4 above. HSE06 rivals it only below 2 eV. The DFT code gives the permittivity and the levels, and our own scripts find the band edges among them.", "caveats": ["This hybrid has no fitted number, but its authors chose r²SCAN as its base by agreement with measured band gaps, and this crystal may have been among those compared."]}, "notes": ["The DFT code calculated the crystal as relaxed in r²SCAN, with no atom moved, in the dielectric-dependent hybrid DD-r²SCANH, which here is r²SCAN with 30.0% exact exchange at every range."], "values": {"band_gap_by_DD-r²SCANH_in_eV": 5.54, "excess_of_the_least_direct_gap_over_the_band_gap_by_DD-r²SCANH_in_eV": 0, "electronic_permittivity_by_r²SCAN": 3.34}, "structure": {"cell": {"a": 13.617, "b": 6.013, "c": 8.601}, "sites": [["K", "4c", 0.1277, 0.25, 0.002], ["Y", "4c", 0.4086, 0.25, 0.7882], ["Te", "4c", 0.1975, 0.25, 0.5055], ["Te", "4c", 0.4205, 0.25, 0.2205], ["O", "4c", 0.3318, 0.25, 0.5534], ["O", "4c", 0.4791, 0.25, 0.0242], ["O", "8d", 0.0099, 0.5135, 0.8065], ["O", "8d", 0.2012, 0.0106, 0.368]], "relaxed_in": "r²SCAN", "starting_structure": "a measured one from the Crystallography Open Database"}, "notes_on_the_results": {"notes": ["That share is the inverse of the electronic permittivity, which by perturbation theory in r²SCAN is 3.34, the mean of the principal values 3.23, 3.25 and 3.53.", "Band gap in DD-r²SCANH, with spin–orbit coupling: 5.54 eV, direct, at Γ. Without the coupling the band gap is 5.55 eV. The change that the coupling makes was found on a coarser k-mesh."]}, "run_times": {"this_calculation": ["r²SCAN DFPT permittivity and Born charges with their ground state (40 atoms, 18 k-points, further k-points of its own for the field's response): 38 s on 16 vCPUs (AMD EPYC).", "r²SCAN-based global hybrid single point with band energies, 2 runs (40 atoms): 6.1 min (8 k-points, bands at 4 k-points) and 6.6 min (6 k-points, bands at 6 k-points) on 16 vCPUs.", "r²SCAN+SOC single point with band energies (40 atoms, 12 k-points, with a search for the band edges over many further k-points): 24 s on 16 vCPUs (AMD EPYC).", "r²SCAN-based global hybrid+SOC single point (40 atoms, 6 k-points): 6.5 min on 32 vCPUs (AMD EPYC).", "Together these used 7.1 vCPU-hours."]}}